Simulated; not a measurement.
{"formula": "RhPt6Ge", "space_group": "Fmmm", "property": "Bader charges", "method": {"name": "r²SCAN, with Bader's analysis of the density", "program": "our DFT code", "known_error": "In our tests on over 100 crystals, our DFT code's and VASP's mean charges of an element differed by 0.01 e in the median, and by about 0.3 e at most, in perchlorates, where our DFT code's match a calculation with all the electrons."}, "notes": ["Sites are numbered by element in the order of the structure's list, and are given only where an element's atoms differ by 0.05 e or more.", "A Bader charge is not an oxidation state: in a salt it's usually smaller, and in an alloy it also counts how the atoms share the space.", "Our own script averages the atoms' charges, and gives any maximum of the density on a bond between two like atoms of a non-metal or metalloid to those atoms.", "Electrons between the atoms, as in an electride, count as an atom's unless the density has a maximum there.", "The values leave out spin–orbit coupling."], "values": {"mean_charges_e": {"Rh": 0.15, "Pt": -0.15, "Ge": 0.76}, "charges_of_unlike_sites_e": {"Pt1": -0.08, "Pt2": -0.19}, "mean_basin_volumes_Å3": {"Rh": 13.6, "Pt": 15.9, "Ge": 11.9}}, "structure": {"cell": {"a": 5.442, "b": 7.465, "c": 11.896}, "sites": [["Rh", "4a", 0, 0, 0], ["Pt", "8i", 0, 0, 0.2446], ["Pt", "16j", 0.25, 0.25, 0.1201], ["Ge", "4b", 0, 0, 0.5]], "relaxed_in": "r²SCAN", "starting_structure": "a calculated one from the Alexandria database"}, "ground_state": {"method": "r²SCAN", "program": "our DFT code", "energy_above_hull_meV_per_atom": 92, "magnetic_order": "none"}, "run_times": {"this_property": ["Our DFT code, r²SCAN single point with Bader charges (8 atoms, 720 k-points): 36 s on 4 vCPUs (AMD EPYC)."]}}